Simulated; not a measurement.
{"material": "4 layers of GaS, stacked as AbbA BccB AbbA BccB", "series": ["4 layers of GaS: the stacking changes", "GaS in alternating (ABA) stacking: the number of layers changes"], "method": "Plane-wave PAW DFT in VASP, with static nuclei and a dipole correction, for a free-standing stack. It's relaxed in r²SCAN+rVV10 at 480 eV and 12×12 k-points, and again in each of rev-vdW-DF2, optB86b-vdW and LDA, on that method's own lattice. The lattice is the lone layer's. HSE06-D3(BJ) gives single points on the r²SCAN+rVV10 structures, at 350 eV and 6×6 k-points. Levels are generalised Kohn–Sham ones, on the mesh and the lines of symmetry, or for HSE06 on its mesh and at the main method's edges and valleys. Spin–orbit coupling is left out unless it's named, and starts with spin were tried in r²SCAN+rVV10. Each layer's type of structure is assumed, and it may never have been made in that form. The stacking is chosen, and keeps its threefold symmetry. It needn't be the lowest. The FFT grids are set by hand, so that compared runs share them, and VASP warns wherever one is under its accurate size.", "definitions": "A stacking's letters are its planes' sites from the bottom, with capitals for the anions and a space between layers. Two layers are parallel if the sites run the same way from the first plane of each to its second. The binding energy is against the layers alone on the same lattice, per area of one interface, and a spacing is between the facing planes of atoms. The potential's step is the electrostatic potential in the vacuum above less that below, and so is positive where the dipole points up. An electron's vacuum level is that much higher below than above. The polarisation is the dipole per area, which is ε₀ times the step. The moved electrons are those that cross the middle of a gap as the layers are put together.", "known_errors": ["Against measurements, r²SCAN+rVV10's mean absolute error, as a share of their mean, is 16% for the steps of BN's and four dichalcogenides' parallel stacks of 2 to 6 layers (chiefly Wang et al., arXiv:2108.07659, and Cao et al., arXiv:2407.20303; 14 values, mostly too low; 18% in changes between like cases, with 13 of 16 the right way; mark met); 0.3% for hexagonal layers' lattice constants, against their bulk crystals' (11 values, mostly too high; 2.2% in changes between like cases, with 53 of 53 the right way; mark met); 1.6% for the distances between layers' middles, against their bulk crystals' (13 values, mostly too high; 3.4% in changes between like cases, with 67 of 67 the right way; mark met). The marks are our own, and were set beforehand.", "r²SCAN+rVV10's steps are 10% off measured ones in bilayers and 20% in thicker stacks, for BN and dichalcogenides. It puts MoS₂'s above those of WS₂, MoSe₂ and WSe₂, where the one study of all four puts it lowest.", "The LDA has no long-range dispersion. Its binding energies in an early sample of bilayers differ from r²SCAN+rVV10's by 34% (144 cases, mostly below, and 50% at worst).", "Band edges and gaps weren't checked against measurements. These methods' gaps, HSE06's included, are usually under a free layer's quasiparticle gap."], "layers": [{"layer": "GaS", "structure": "of GaSe's type", "r²SCAN+rVV10": {"own_lattice_constant_A": 3.576, "strain_percent": 0.0, "size_of_its_own_step_V": 0.0}}], "each_layer_against_the_one_below": ["parallel", "parallel", "parallel"], "lattice_constant_A": {"r²SCAN+rVV10": 3.576, "rev-vdW-DF2": 3.6, "optB86b-vdW": 3.592, "LDA": 3.532}, "binding_energy_meV_per_A2": {"r²SCAN+rVV10": 15.55, "LDA": 8.47}, "spacings_from_the_bottom_A": {"r²SCAN+rVV10": [3.186, 3.18, 3.186], "rev-vdW-DF2": [3.134, 3.13, 3.135], "optB86b-vdW": [3.116, 3.113, 3.117], "LDA": [3.016, 3.013, 3.017]}, "potential's_step_mV": {"r²SCAN+rVV10": -10.1, "rev-vdW-DF2": -15.6, "optB86b-vdW": -15.8, "LDA": -22.8, "HSE06-D3(BJ)": -6.9}, "methods_agree_on_its_sign": "yes", "polarisation_pC_per_m": {"r²SCAN+rVV10": -0.089, "rev-vdW-DF2": -0.138, "optB86b-vdW": -0.14, "LDA": -0.202, "HSE06-D3(BJ)": -0.061}, "rise_of_the_mean_potential_at_the_atoms_from_each_layer_to_the_next_mV": {"r²SCAN+rVV10": [-4.5, 11.1, -17.0], "rev-vdW-DF2": [-9.0, 16.1, -22.7], "rev-vdW-DF2 with spin–orbit coupling": [-9.1, 16.3, -22.8], "optB86b-vdW": [-8.2, 15.9, -23.2], "LDA": [-18.3, 24.7, -29.8], "HSE06": [0.2, 7.1, -14.1]}, "electrons_moved_up_across_each_gap_1e12_per_cm2": {"r²SCAN+rVV10": [0.5, -0.54, 0.55]}, "gap_eV": {"r²SCAN+rVV10": 2.093, "rev-vdW-DF2": 1.748, "rev-vdW-DF2 with spin–orbit coupling": 1.746, "optB86b-vdW": 1.794, "LDA": 1.616, "HSE06": 2.571}, "valence_and_conduction_edges_against_the_vacuum_above_eV": {"r²SCAN+rVV10": [-5.969, -3.876], "rev-vdW-DF2": [-5.927, -4.18], "rev-vdW-DF2 with spin–orbit coupling": [-5.925, -4.179], "optB86b-vdW": [-5.893, -4.099], "LDA": [-5.811, -4.196], "HSE06": [-6.271, -3.701]}, "their_places": {"r²SCAN+rVV10": ["0.03 of the way from Γ to K, with 13%, 37%, 37% and 14% on the layers from the bottom", "M, with 6%, 46%, 40% and 8% on the layers from the bottom"], "rev-vdW-DF2 with spin–orbit coupling": ["0.10 of the way from Γ to K, with 13%, 37%, 36% and 14% on the layers from the bottom", "Γ, with 20%, 31%, 30% and 18% on the layers from the bottom"], "HSE06": ["Γ, with 13%, 37%, 37% and 13% on the layers from the bottom", "M, with 6%, 45%, 39% and 9% on the layers from the bottom"]}, "r²SCAN+rVV10_structure": {"cell_A": [[3.0972, -1.7882, 0.0], [3.0972, 1.7882, 0.0], [0.0, 0.0, 42.0]], "fractional_positions": {"S": "0.0000 0.0000 0.1678; 0.0000 0.0000 0.2770; 0.3333 0.3333 0.3529; 0.3333 0.3333 0.4621; 0.0000 0.0000 0.5379; 0.0000 0.0000 0.6471; 0.3333 0.3333 0.7230; 0.3333 0.3333 0.8322", "Ga": "0.3333 0.3333 0.1934; 0.3333 0.3333 0.2514; 0.6667 0.6667 0.3785; 0.6667 0.6667 0.4365; 0.3333 0.3333 0.5635; 0.3333 0.3333 0.6215; 0.6667 0.6667 0.7486; 0.6667 0.6667 0.8066"}}, "run_times": ["r²SCAN+rVV10 relaxation in VASP, 2 runs (4 atoms): 421 to 464 s each on 8 vCPUs (AMD EPYC).", "r²SCAN+rVV10 relaxation in VASP (16 atoms): 1,385 s on 32 vCPUs (AMD EPYC).", "r²SCAN+rVV10 relaxation in VASP (4 atoms): 190 s on 16 vCPUs (Intel Xeon).", "r²SCAN+rVV10 single point and bands in VASP (16 atoms): 965 s on 32 vCPUs (AMD EPYC).", "rev-vdW-DF2 relaxation in VASP, 2 runs (4 atoms): 139 to 238 s each on 8 vCPUs (Intel Xeon).", "rev-vdW-DF2 relaxation in VASP (16 atoms): 1,298 s on 16 vCPUs (AMD EPYC).", "rev-vdW-DF2 single point and bands in VASP (16 atoms): 588 s on 32 vCPUs (Intel Xeon).", "rev-vdW-DF2 single point and bands with spin–orbit coupling in VASP (16 atoms): 2,661 s on 32 vCPUs (AMD EPYC).", "optB86b-vdW relaxation in VASP, 2 runs (4 atoms): 146 to 241 s each on 8 vCPUs (AMD EPYC, Intel Xeon).", "optB86b-vdW relaxation in VASP (16 atoms): 1,084 s on 16 vCPUs (AMD EPYC).", "optB86b-vdW single point and bands in VASP (16 atoms): 519 s on 32 vCPUs (AMD EPYC).", "LDA relaxation in VASP, 2 runs (4 atoms): 76 to 93 s each on 8 vCPUs (Intel Xeon).", "LDA relaxation in VASP (16 atoms): 706 s on 16 vCPUs (AMD EPYC).", "LDA single point and bands in VASP (16 atoms): 396 s on 32 vCPUs (AMD EPYC).", "r²SCAN+rVV10 single points with spin in VASP (16 atoms): 2,708 s on 32 vCPUs (Intel Xeon).", "r²SCAN+rVV10 single points of the layers, together and alone, in VASP (16 atoms): 782 s on 32 vCPUs (AMD EPYC).", "HSE06-D3(BJ) single point in VASP (16 atoms): 2,387 s on 32 vCPUs (AMD EPYC)."]}